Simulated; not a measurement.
{"formula": "Nb5Ge3", "space_group": "I4/mcm", "property": "electric field gradients and quadrupole couplings", "method": {"name": "r²SCAN", "program": "dft", "known_error": "In our tests on 74 crystals, 83 quadrupole couplings of various elements lay typically 10% from the measured ones, and within 25% four times in five, though small ones can be far off."}, "notes": ["The gradients are for atoms at rest. Vzz is the tensor's principal value of largest size. A coupling is the size of eQVzz/h, for the isotope's tabulated quadrupole moment Q (Stone, IAEA, INDC(NDS)-0833, 2021). A site's number counts its element's sites in the structure's order."], "caution": "Some of these results are doubtful; see the notes after them.", "values": {"sites": {"Nb1": {"Vzz_1e21_V_per_m2": -0.4, "asymmetry": 0.0, "Vzz_axis": "along c (towards a neighbouring Nb)", "isotope": "93Nb", "quadrupole_coupling_size_MHz": 3.08, "highest_NQR_line_MHz": 0.514}, "Nb2": {"Vzz_1e21_V_per_m2": -0.9, "asymmetry": 0.15, "Vzz_axis": "at right angles to c (towards a neighbouring Nb)", "isotope": "93Nb", "quadrupole_coupling_size_MHz": 6.98, "highest_NQR_line_MHz": 1.16}, "Ge1": {"Vzz_1e21_V_per_m2": 10.7, "asymmetry": 0.0, "isotope": "73Ge", "quadrupole_coupling_size_MHz": 50.7, "highest_NQR_line_MHz": 8.45}, "Ge2": {"Vzz_1e21_V_per_m2": 8.2, "asymmetry": 0.35, "isotope": "73Ge", "quadrupole_coupling_size_MHz": 38.8, "highest_NQR_line_MHz": 6.41}}}, "structure": {"cell": {"a": 10.188, "c": 5.138}, "sites": [["Nb", "4b", 0, 0.5, 0.25], ["Nb", "16k", 0.0758, 0.2222, 0], ["Ge", "4a", 0, 0, 0.25], ["Ge", "8h", 0.1654, 0.6654, 0]], "relaxed_in": "r²SCAN", "starting_structure": "a calculated one from the Materials Project"}, "ground_state": {"method": "r²SCAN", "program": "dft", "energy_above_hull_meV_per_atom": 13, "magnetic_order": "none"}, "notes_on_the_results": {"notes": ["At Nb1, a coarser mesh of k-points changes the gradient by 10%.", "By Löwdin's projections, Nb1's d orbitals hold 4.36 electrons, and dxy + dx²−y² − (dxz + dyz)/2 − dz² is −0.20, with z along the axis of Vzz; Nb2's d orbitals hold 4.36 electrons, and dxy + dx²−y² − (dxz + dyz)/2 − dz² is −0.05, with z along the axis of Vzz. These counts move charge from anions to cations, so they compare only between sites with like neighbours, and to about 0.03 electron. A positive imbalance makes Vzz more positive, but uneven p orbitals, which aren't counted, often outweigh it.", "At Ge1 and Ge2, a coarser mesh of k-points may change the gradient by up to a quarter, or by 0.04 × 10²¹ V/m² where it is small.", "The remaining notes are on the crystal's structure and ground state.", "The crystal lies 13 meV per atom above another structure of this formula, one from Alexandria in space group I4/mcm too but with its atoms arranged differently."]}, "run_times": {"this_property": ["r²SCAN single point with electric field gradients (16 atoms, 1,029 k-points): 8 s on 16 vCPUs (AMD EPYC).", "r²SCAN single point with electric field gradients (16 atoms, 320 k-points): 24 s on 4 vCPUs (Intel Xeon).", "r²SCAN single point (16 atoms, 320 k-points): 39 s on 4 vCPUs (Intel Xeon).", "Together these used 6.3 vCPU-minutes."]}}